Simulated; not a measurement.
{"molecule": "Fe(CO)2(NO)2", "what": "The cross section and rate for the ionisation of dicarbonyldinitrosyliron by electrons, with its polarisability, in the gas", "formula": "C2FeN2O4", "ligands": {"CO": "carbonyl", "NO": "nitrosyl"}, "about": "Each species is calculated as one molecule in vacuum, in its lowest form found. Molecules are chosen to fill series, and some have never been made.", "series": ["The ions of Fe(CO)ₙ(NO)2, in the gas", "The ions of Fe(CO)2(NO)ₙ, in the gas"], "method": {"structure": "The lowest form found of the neutral, a singlet, from starts that the learned potential OrbMol-v2 proposed. It was relaxed in ωB97X-D3(BJ), in PySCF.", "cross_section": "The binary-encounter-Bethe (BEB) model of Kim and Rudd (Phys. Rev. A 50, 3954), a formula with no fitted constant, on the binding and kinetic energies of Hartree–Fock orbitals from PySCF 2.15.1. Those are in def2-TZVP. The level with the largest share (60%) of the orbital that ωB97X-D3(BJ)'s ion lacks is moved to ωB97M-V's vertical ionisation energy, as is any that lies above that, and the others keep Hartree–Fock's energies, which are often too deep. The rates depend strongly on those levels, so they're rougher than the peak. It's the total over all the ions that a collision gives, but leaves out excitation followed by autoionisation. Orbitals of like energies are listed together. Atoms beyond Ne have that basis uncontracted, and SBKJC core potentials, after Huo and Kim (Chem. Phys. Lett. 319, 576). Ionisation from those cores is left out.", "on_G₀W₀'s_levels": "The same sum, on ωB97X-D3(BJ)'s orbitals in that basis, with their binding energies from PySCF's G₀W₀ (density-fitted, by analytic continuation), and with no level moved. Each estimates a band of the photoelectron spectrum, without spin–orbit coupling, though beyond about 20 eV a real band often breaks up into satellites. Levels that DFT puts deeper than 40 eV only keep DFT's energies, and are marked so. A level's make-up is Löwdin's, in the free atoms' orbitals. Each spin has levels of its own, which only roughly stand for the ion's multiplets.", "dipole_and_polarisability": "ωB97M-V without its VV10 term, in PySCF, with all electrons in x2c-TZVPPall and diffuse functions. The polarisability is the electronic part alone, from the dipole in small static fields."}, "checks_against_measurements": ["On 1 measured peak cross section of a transition metal's compound, BEB on Hartree–Fock's levels is off by 0.30 Å² (2.0%), but that is too few to judge. BEB on G₀W₀'s levels is off by 9.7%.", "The rates, and the cross sections away from the peak, aren't checked.", "On 23 measured first photoelectron bands of transition metals' compounds (mostly closed shells), G₀W₀ is off by a mean of 0.25 eV (2.6%) and at most 0.7 eV, which passes the limit of 5% that was set beforehand. Their deeper levels aren't checked.", "On 16 measured polarisabilities (of hydrides, halides, three metallocenes and OsO4), ωB97M-V is off by a mean of 0.31 Å³ (3.6%), which passes the limit of 6% that was set beforehand, as do its trends. It had no case like this one, so this counts as unchecked."], "doubts": ["Some of these results are doubtful; see the notes after them."], "vertical_ionisation_energy_eV": {"ωB97M-V": 8.04, "PBE0-D3(BJ)": 8.14, "r²SCAN-D4": 8.34, "B2GP-PLYP-D3(BJ)": 7.87}, "Hartree–Fock_orbitals_[binding_eV,kinetic_eV,electrons]": [[10.1, 63.6, 1], [10.3, 62.0, 1], [10.3, 81.9, 1, "moved to the ionisation energy"], [10.5, 64.6, 1], [11.5, 111.3, 1], [13.7, 85.9, 1], [13.9, 72.1, 2], [14.1, 58.4, 1], [15.1, 92.0, 1], [15.8, 91.0, 2], [17.9, 139.0, 1], [18.3, 51.5, 1], [18.6, 79.0, 1], [18.8, 55.1, 3], [19.0, 59.9, 4], [19.3, 82.0, 2], [19.6, 56.3, 5], [19.9, 118.2, 1], [19.9, 161.7, 1], [20.2, 53.9, 1], [20.9, 99.0, 1], [21.1, 128.2, 1], [23.5, 96.7, 1], [23.6, 73.3, 4], [24.2, 82.7, 1], [26.8, 75.3, 1], [27.5, 69.7, 1], [40.0, 73.2, 2], [42.7, 78.1, 6], [69.9, 102.0, 3], [81.9, 105.6, 2], [83.4, 106.0, 1], [111.4, 55.8, 1], [121.9, 57.0, 1], [311.0, 436.1, 4], [425.3, 601.9, 4], [562.3, 794.4, 8]], "BEB_cross_section_Å²": {"10 eV": 0.111, "12 eV": 0.433, "15 eV": 1.06, "20 eV": 2.47, "30 eV": 6.16, "50 eV": 10.3, "70 eV": 11.9, "100 eV": 12.6, "200 eV": 11.4, "500 eV": 7.43, "1000 eV": 4.72}, "its_peak": {"eV": 106, "Å²": 12.6}, "BEB_rate_coefficient_for_Maxwellian_electrons_m³_per_s": {"kT = 2 eV": {"value": 2.3e-16, "with_the_methods'_highest_and_lowest_ionisation_energies": [2.1e-16, 2.4e-16]}, "kT = 3 eV": {"value": 1.6e-15, "with_the_methods'_highest_and_lowest_ionisation_energies": [1.5e-15, 1.7e-15]}, "kT = 5 eV": {"value": 1.1e-14, "with_the_methods'_highest_and_lowest_ionisation_energies": [1e-14, 1.1e-14]}, "kT = 10 eV": {"value": 6.2e-14, "with_the_methods'_highest_and_lowest_ionisation_energies": [6.2e-14, 6.3e-14]}}, "on_G₀W₀'s_levels": {"G₀W₀_levels_[binding_eV,kinetic_eV,electrons,make-up]": [[8.2, 92.2, 1, "34% Fe 3d, 28% O 2p"], [8.6, 71.2, 1, "44% N 2p, 39% O 2p"], [8.7, 82.9, 1, "35% O 2p, 30% N 2p"], [8.9, 121.8, 1, "61% Fe 3d, 23% O 2p"], [9.3, 89.3, 1, "37% O 2p, 34% Fe 3d"], [9.3, 148.4, 2, "58% Fe 3d"], [9.9, 151.0, 1, "65% Fe 3d"], [10.3, 170.4, 1, "86% Fe 3d"], [10.8, 166.9, 1, "80% Fe 3d"], [15.2, 56.3, 1, "40% C 2s, 28% C 2p"], [15.3, 54.9, 3, "52% O 2p, 43% N 2p"], [15.4, 61.5, 1, "51% O 2p, 38% N 2p"], [15.5, 81.0, 1, "30% Fe 3d, 26% C 2s"], [16.0, 56.7, 1, "26% C 2p, 26% C 2s"], [16.2, 67.9, 1, "34% O 2p, 23% C 2p"], [16.5, 81.9, 1, "38% O 2p, 22% N 2p"], [16.8, 56.0, 12, "61% O 2p"], [17.1, 69.2, 2, "45% O 2p, 24% N 2p"], [17.7, 66.5, 1, "47% O 2p, 21% N 2p"], [19.8, 70.5, 4, "53% O 2p"], [20.8, 79.0, 1, "38% N 2s, 23% O 2s"], [21.3, 70.6, 1, "35% N 2s"], [22.3, 78.5, 1, "41% N 2s, 24% O 2s"], [22.8, 71.8, 1, "38% N 2s, 21% O 2s"], [35.7, 78.3, 6, "54% O 2s"], [36.3, 77.5, 2, "48% O 2s, 26% N 2s"], [62.4, 102.6, 3, "99% Fe 3p", "DFT's"], [66.3, 104.4, 3, "99% Fe 3p", "DFT's"], [97.9, 55.8, 1, "96% Fe 3s", "DFT's"], [101.5, 56.4, 1, "96% Fe 3s", "DFT's"], [283.7, 435.4, 4, "99% C 1s", "DFT's"], [395.8, 601.4, 4, "100% N 1s", "DFT's"], [525.8, 793.7, 8, "100% O 1s", "DFT's"]], "BEB_cross_section_Å²": {"10 eV": 0.326, "12 eV": 0.97, "15 eV": 1.87, "20 eV": 4.28, "30 eV": 9.03, "50 eV": 13.8, "70 eV": 15.5, "100 eV": 16.1, "200 eV": 14.2, "500 eV": 9.19, "1000 eV": 5.81}, "its_peak": {"eV": 99, "Å²": 16.1}, "BEB_rate_coefficient_for_Maxwellian_electrons_m³_per_s": {"kT = 2 eV": 4.6e-16, "kT = 3 eV": 3e-15, "kT = 5 eV": 1.8e-14, "kT = 10 eV": 9.3e-14}, "agreement": "Its first level, at 8.21 eV, is 2% above ωB97M-V's vertical ionisation energy. Its peak is 28% above that on Hartree–Fock's levels, and its rate at kT = 3 eV is 85% above theirs."}, "in_ωB97M-V": {"dipole_moment_D": 1.6, "mean_polarisability_Å³": 14.5}, "atoms_in_ωB97X-D3(BJ)_Å": "Fe 0.000 0.000 0.000; C -0.367 -1.867 0.346; O -0.518 -2.972 0.523; C -1.665 0.801 0.573; O -2.611 1.331 0.890; N 0.083 0.186 -1.708; O 0.177 0.328 -2.858; N 1.207 0.493 1.122; O 2.047 0.840 1.848", "notes_on_the_results": {"doubts": ["In ωB97M-V, Fe(CO)2(NO)2 is a mixture of spins (⟨S²⟩ is 1.84, against 0.00 for a pure singlet), and no energy is corrected for that.", "In ωB97M-V, Fe(CO)2(NO)2⁺ at the neutral's structure is a mixture of spins (⟨S²⟩ is 2.23, against 0.75 for a pure doublet), and no energy is corrected for that."]}, "run_times": ["ωB97X-D3(BJ) relaxations of a neutral species, with its vibrations, and its single points in four functionals and with spin–orbit coupling, and its ions at that structure, its Hartree–Fock orbitals and its dipole in small fields, in PySCF (9 atoms): 2,452 s on 8 vCPUs (AMD EPYC).", "ωB97X-D3(BJ) single points of a neutral and its cation, with the neutral's Hartree–Fock orbitals and G0W0 levels, in PySCF (9 atoms): 447 s on 8 vCPUs (Intel Xeon)."]}